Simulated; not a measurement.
{"material": "LaPd2In", "space_group": "P6_3/mmc (194)", "method": "Plane-wave PAW DFT in our DFT code, on a perfect, fully ordered crystal, which may really be disordered, or stable only at another pressure or temperature. The main method, r²SCAN, relaxed it at 0 K within its space group, and searched its primitive cell for a lower electronic or magnetic state. Its Fermi surface is in r²SCAN, PBEsol, LAK (the meta-GGA of Lebeda, Aschebrock and Kümmel), HSE06 and r²SCAN with spin–orbit coupling, all from that structure and any moments, with no further search. Spin–orbit coupling is left out unless it's named. The interpolated bands were cut into sheets at a row of energies, for a thermal mean at 295 K, and Chambers's formula was summed over the electrons' semiclassical orbits on them, without magnetic breakdown. Except in any section on phonons, the scattering isn't calculated. Every state is assumed to have either the same mean free path λ or the same relaxation time, whose size then cancels from the weak-field Hall coefficient. In LAK and r²SCAN with spin–orbit coupling the sheets are the program's coarser ones, since the run with the usual ones failed. The Hall tensors for assumed scattering in LAK and r²SCAN with spin–orbit coupling, at 295 K, and any bands' parts of them, come instead from further runs, in which our own code summed the weak-field limit of Chambers's formula over the sheets' triangles, with no orbits. Those sheets were cut at the usual accuracy, though in r²SCAN with spin–orbit coupling without the program's optional refinement.", "definitions": "The Hall tensor R is that of E = (R B) × J, and is negative for electrons. Its mean is a third of its trace. The Hall density is 1/|eR|, from that mean, and counts the carriers only for a single round pocket. ρλ is the resistivity times an equal path, and its mean is that of the mean conductivity. The Hall mobility is the size of the mean R over the mean resistivity, so in an anisotropic metal it mixes directions. It's left out where the anisotropy is extreme, or puts it above the mobility for every choice of axes. The ballistic conductance is per area of the named plane. x lies along a, y in the plane of a and b, and z at right angles to both.", "tests": "Our tests, as shares of a Hall tensor's largest component (or of 0.5e-10 m³/C, if that is more), for assumed scattering: in the main method, finer meshes and sheets moved about 4,000 metals' tensors at 0 K by a median 0.3%, about one in 100 by over 10%, and the worst by 56%. Our own sum over the triangles stands in for the orbits where the usual sheets failed, where ρλ differs over tenfold between directions, or where the tensors at 0 and 295 K lie very far apart. In PBEsol, VASP with BoltzTraP2 repeated 131 cells of up to 8 atoms within a median 2.5% for equal paths and 5% for equal times, though a tenth were over about 20% off, and the worst 73%. The finer settings moved the mean transverse magnetoresistance at 100 T nm by a median 0.3% of itself and up to 20%, where it's over 0.001%. HSE06's k-mesh is twice as coarse as the others', and neither it nor the phonons' meshes were tested.", "lab_check": "Our Hall coefficients missed their lab check, which was fixed beforehand for equal paths. In 15 nonmagnetic compounds at room temperature, two of them silicides and none an aluminide, the main method's differed from the measured ones by a median 59%, with one sign wrong, and 5 of 14 elements' signs were wrong too. For equal times the compounds' differed by 57%, with no sign wrong. With the phonons' own scattering they differed by 39%, with no sign wrong, in the 14 that gave a value. Most of the measurements are of films or were read off figures, and three doubtful ones were left out. Other studies of three of our worst misses, which we looked for only afterwards, differ from those used by up to tenfold and lie nearer to ours, so these figures may overstate our errors up to twofold.", "doubts": ["Some of these results are doubtful; see the notes after them."], "with_the_phonons'_scattering": "Its phonons weren't calculated, so its stability is unchecked too.", "Hall_coefficient_at_295_K_for_assumed_scattering_1e-10_m3_C": {"r²SCAN": {"equal_mean_free_paths": {"field along a": -2.89, "field along c": -2.0, "mean": -2.59}, "equal_relaxation_times": {"field along a": -1.8, "field along c": -1.48, "mean": -1.69}}, "PBEsol": {"equal_mean_free_paths": {"field along a": -1.81, "field along c": -1.7, "mean": -1.77}, "equal_relaxation_times": {"field along a": -1.32, "field along c": -1.25, "mean": -1.29}}, "LAK": {"equal_mean_free_paths": {"field along a": -2.95, "field along c": -2.1, "mean": -2.67}, "equal_relaxation_times": {"field along a": -1.91, "field along c": -1.59, "mean": -1.8}}, "HSE06": {"equal_mean_free_paths": {"field along a": -2.7, "field along c": -1.57, "mean": -2.33}, "equal_relaxation_times": {"field along a": -1.76, "field along c": -1.31, "mean": -1.61}}, "r²SCAN with spin–orbit coupling": {"equal_mean_free_paths": {"field along a": -2.58, "field along c": -2.02, "mean": -2.39}, "equal_relaxation_times": {"field along a": -1.41, "field along c": -1.17, "mean": -1.33}}}, "its_mean_for_equal_paths": {"sign": "All 5 methods with a value have it negative, though they share that assumption.", "range_across_methods_1e-10_m3_C": 0.9, "as_percent_of_their_mean_size": 38.0}, "from_that_mean": {"r²SCAN": {"sign": "as of electrons", "Hall_density_1e22_per_cm3": 2.41, "Hall_density_per_atom": 0.532, "Hall_mobility_for_each_nm_of_path_cm2_V_s": 1.83}, "PBEsol": {"sign": "as of electrons", "Hall_density_1e22_per_cm3": 3.52, "Hall_density_per_atom": 0.779, "Hall_mobility_for_each_nm_of_path_cm2_V_s": 1.24}, "LAK": {"sign": "as of electrons", "Hall_density_1e22_per_cm3": 2.34, "Hall_density_per_atom": 0.518, "Hall_mobility_for_each_nm_of_path_cm2_V_s": 1.93}, "HSE06": {"sign": "as of electrons", "Hall_density_1e22_per_cm3": 2.68, "Hall_density_per_atom": 0.593, "Hall_mobility_for_each_nm_of_path_cm2_V_s": 1.68}, "r²SCAN with spin–orbit coupling": {"sign": "as of electrons", "Hall_density_1e22_per_cm3": 2.61, "Hall_density_per_atom": 0.577, "Hall_mobility_for_each_nm_of_path_cm2_V_s": 1.65}}, "by_band_in_r²SCAN_for_equal_paths": {"about": "The bands near the Fermi level, upwards in energy, but for those with next to no part. Two that a screw axis sticks together on a face of the zone count as one.", "bands": [{"percent_of_the_conductivity": 0.0, "part_of_the_mean_Hall_coefficient_1e-10_m3_C": 0.016}, {"percent_of_the_conductivity": 35.9, "part_of_the_mean_Hall_coefficient_1e-10_m3_C": 2.55}, {"percent_of_the_conductivity": 64.1, "part_of_the_mean_Hall_coefficient_1e-10_m3_C": -5.16}]}, "magnetoresistance": {"about": "The rise of the resistivity in a field, in % and to no finer than 0.001, for equal paths. It depends only on the field times the path. A mean is over fields and currents along x, y and z. These values have no lab check.", "transverse_mean": {"r²SCAN": {"100 T nm": 2.5, "1000 T nm": 43.0}, "PBEsol": {"100 T nm": 2.5, "1000 T nm": 43.0}, "LAK": {"100 T nm": 2.4, "1000 T nm": 43.0}, "HSE06": {"100 T nm": 2.5, "1000 T nm": 42.0}, "r²SCAN with spin–orbit coupling": {"100 T nm": 3.0, "1000 T nm": 65.0}}, "longitudinal_mean": {"r²SCAN": {"100 T nm": 1.5, "1000 T nm": 18.0}, "PBEsol": {"100 T nm": 1.6, "1000 T nm": 19.0}, "LAK": {"100 T nm": 1.4, "1000 T nm": 17.0}, "HSE06": {"100 T nm": 1.5, "1000 T nm": 18.0}, "r²SCAN with spin–orbit coupling": {"100 T nm": 1.2, "1000 T nm": 16.0}}, "in_r²SCAN_at_100_T_nm": {"field along x": {"current along x": 1.2, "current along y": 2.0, "current along z": 3.0}, "field along y": {"current along x": 2.0, "current along y": 1.2, "current along z": 3.0}, "field along z": {"current along x": 2.4, "current along y": 2.4, "current along z": 2.1}}}, "Fermi_surface": {"r²SCAN": {"rho_lambda_1e-16_ohm_m2": {"along a": 11.9, "along c": 22.9, "mean": 14.1}, "mean_speed_1e5_m_s": 6.53, "ballistic_conductance_1e15_S_m2": {"(0001)": 0.369, "(10-10)": 0.593, "(11-20)": 0.583, "(10-11)": 0.569}}, "PBEsol": {"rho_lambda_1e-16_ohm_m2": {"along a": 12.0, "along c": 23.4, "mean": 14.3}, "mean_speed_1e5_m_s": 6.23, "ballistic_conductance_1e15_S_m2": {"(0001)": 0.363, "(10-10)": 0.588, "(11-20)": 0.577, "(10-11)": 0.563}}, "LAK": {"rho_lambda_1e-16_ohm_m2": {"along a": 11.5, "along c": 23.1, "mean": 13.8}, "mean_speed_1e5_m_s": 6.52, "ballistic_conductance_1e15_S_m2": {"(0001)": 0.37, "(10-10)": 0.609, "(11-20)": 0.598, "(10-11)": 0.584}}, "HSE06": {"rho_lambda_1e-16_ohm_m2": {"along a": 11.6, "along c": 22.6, "mean": 13.9}, "mean_speed_1e5_m_s": 7.47, "ballistic_conductance_1e15_S_m2": {"(0001)": 0.374, "(10-10)": 0.605, "(11-20)": 0.595, "(10-11)": 0.58}}, "r²SCAN with spin–orbit coupling": {"rho_lambda_1e-16_ohm_m2": {"along a": 12.0, "along c": 24.6, "mean": 14.5}, "mean_speed_1e5_m_s": 6.38, "ballistic_conductance_1e15_S_m2": {"(0001)": 0.346, "(10-10)": 0.582, "(11-20)": 0.573, "(10-11)": 0.558}}}, "at_0_K": {"Hall_coefficient_1e-10_m3_C": {"r²SCAN": {"equal_mean_free_paths": {"field along a": -3.57, "field along c": -2.47, "mean": -3.21}, "equal_relaxation_times": {"field along a": -1.93, "field along c": -1.72, "mean": -1.86}}}, "largest_change_of_a_component_with_finer_meshes_and_sheets_in_r²SCAN": {"equal_mean_free_paths": {"1e-10_m3_C": 0.006, "percent_of_the_largest_component": 0.2}, "equal_relaxation_times": {"1e-10_m3_C": 0.002, "percent_of_the_largest_component": 0.1}}}, "copper_calculated_likewise": {"Hall_coefficient_at_295_K_1e-10_m3_C": {"with_the_phonons'_scattering": {"r²SCAN": -0.399, "PBEsol": -0.389, "RPBE": -0.477}, "equal_mean_free_paths": {"r²SCAN": -0.357, "PBEsol": -0.358, "LAK": -0.35, "HSE06": -0.375}, "equal_relaxation_times": {"r²SCAN": -0.452, "PBEsol": -0.453, "LAK": -0.444, "HSE06": -0.472}}, "transverse_magnetoresistance_at_100_T_nm_percent": {"r²SCAN": 0.027, "PBEsol": 0.027, "LAK": 0.027, "HSE06": 0.028}}, "structure_in_r²SCAN": {"conventional_cell": {"lengths_A": [4.6621, 4.6621, 9.3945], "angles_deg": [90.0, 90.0, 120.0]}, "primitive_vectors_A": [[4.6621, 0.0, 0.0], [-2.3311, 4.0375, 0.0], [0.0, 0.0, 9.3945]], "fractional_sites": [["La", 0.3333, 0.6667, 0.25], ["La", 0.6667, 0.3333, 0.75], ["Pd", 0.3333, 0.6667, 0.5765], ["Pd", 0.6667, 0.3333, 0.0765], ["Pd", 0.6667, 0.3333, 0.4235], ["Pd", 0.3333, 0.6667, 0.9235], ["In", 0.0, 0.0, 0.0], ["In", 0.0, 0.0, 0.5]]}, "notes_on_the_results": {"doubts": ["In HSE06 the program warned of a possible lower state, with a gap or unpaired spins, though true metals can get that warning too. None was searched for."]}, "run_times": ["r²SCAN relaxation of the crystal, with a search for lower electronic states, in our DFT code (8 atoms): 73 s on 32 vCPUs (AMD EPYC).", "r²SCAN Fermi sheets at 295 K, with their orbits in a magnetic field, in our DFT code (8 atoms): 478 s on 16 vCPUs (Intel Xeon).", "r²SCAN Fermi sheets at 0 K, with their orbits in a magnetic field, in our DFT code, 2 runs (8 atoms): 41 to 151 s each on 16 vCPUs (Intel Xeon).", "PBEsol Fermi sheets at 295 K, with their orbits in a magnetic field, in our DFT code (8 atoms): 491 s on 16 vCPUs (Intel Xeon).", "LAK Fermi sheets at 295 K, with their orbits in a magnetic field, in our DFT code, in which at least one calculation stopped for want of memory: 82 s on 16 vCPUs (AMD EPYC).", "LAK Fermi sheets at 295 K, with their orbits in a magnetic field, in our DFT code (8 atoms): 31 s on 16 vCPUs (AMD EPYC).", "HSE06 Fermi sheets at 295 K, with their orbits in a magnetic field, in our DFT code (8 atoms): 452 s on 16 vCPUs (AMD EPYC 9755).", "r²SCAN with spin–orbit coupling Fermi sheets at 295 K, with their orbits in a magnetic field, in our DFT code, in which at least one calculation stopped for want of memory: 200 s on 16 vCPUs (Intel Xeon).", "r²SCAN with spin–orbit coupling Fermi sheets at 295 K, with their orbits in a magnetic field, in our DFT code (8 atoms): 84 s on 16 vCPUs (AMD EPYC 9755).", "LAK Fermi sheets at 295 K, for the sum over their triangles, in our DFT code (8 atoms): 487 s on 16 vCPUs (Intel Xeon).", "r²SCAN with spin–orbit coupling Fermi sheets at 295 K, for the sum over their triangles, in our DFT code (8 atoms): 149 s on 16 vCPUs (Intel Xeon)."]}